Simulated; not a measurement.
{"formula": "HfSeS", "space_group": "P2_1/m", "property": "band gap under pressure", "method": {"name": "r²SCAN+rVV10, from cells of slightly less and more volume with the shape and atoms relaxed, at 0 K", "program": "dft", "known_error": "In our tests of r²SCAN on nine mostly stiff crystals without moments, the gap's dE/d ln V was on average 1.0 eV from the measured one and its dE/dP 7 meV per GPa, though a soft crystal's error per GPa can be many times that."}, "notes": ["Its molecules, chains or layers are only weakly bound to one another, so the modulus, and any slope per GPa, is rough.", "The slopes leave out spin–orbit coupling, which can change them.", "The remaining notes are on the crystal's structure and ground state.", "With spin–orbit coupling a gap in r²SCAN+rVV10 is usually too narrow, so it needn't be nearer the real one than the gap without."], "caution": "Some of these results are doubtful; see the notes after them.", "values": {"gap_slope_with_pressure_meV_per_GPa": null, "gap_slope_with_log_volume_eV": null, "least_direct_gap_slope_with_log_volume_eV": null, "hydrostatic_bulk_modulus_GPa": 27.3}, "structure": {"cell": {"a": 6.388, "b": 3.691, "c": 6.099, "beta": 90.73}, "sites": [["Hf", "2e", 0.2452, 0.25, 0.0035], ["Se", "2e", 0.5867, 0.25, 0.2583], ["S", "2e", 0.9137, 0.25, 0.7671]], "relaxed_in": "r²SCAN+rVV10", "starting_structure": "a calculated one from the Alexandria database"}, "ground_state": {"method": "r²SCAN+rVV10", "program": "dft", "energy_above_hull_meV_per_atom": 2, "band_gap_eV": 1.01, "band_gap_with_spin_orbit_eV": 0.91, "magnetic_order": "none"}, "notes_on_the_results": {"notes": ["With 2% less and more volume (steps of 0.02 in ln V), and the shape and atoms relaxed, the pressure changes by +0.61 and −0.48 GPa, which is a bulk modulus of 27.3 GPa. Each 1% of volume changes a by 0.12%, b by 0.13% and c by 0.75%, and the angles too.", "The r²SCAN+rVV10 gap changes by −65 meV when squeezed and by +37 meV when stretched. Those make no single slope. The squeezed side alone gives a dE/d ln V of 3.25 eV and the stretched side 1.87, and neither counts as a result.", "The least direct gap changes by −67 meV when squeezed and by +36 meV when stretched. Those make no single slope. The squeezed side alone gives a dE/d ln V of 3.33 eV and the stretched side 1.80, and neither counts as a result.", "The remaining notes are on the crystal's structure and ground state.", "At its size, the gap in r²SCAN+rVV10 is typically 20 to 40% too narrow, by our tests, and can be under half the real one."]}, "run_times": {"this_property": ["r²SCAN+rVV10 relaxation in a fixed cell, 7 runs (6 atoms, 240 k-points): from 6 s (1 step) to 16 s (5 steps) on 16 vCPUs (AMD EPYC), summing to 80 s.", "r²SCAN+rVV10 single point with band energies, 3 runs (6 atoms, bands at 47 k-points): from 10 s to 11 s (both of those: 60 k-points) on 4 vCPUs (AMD EPYC), summing to 32 s.", "Together these used 23 vCPU-minutes."]}}